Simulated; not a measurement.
{"series": "The double Shockley stacking fault (6,2) on (0 0 0 1) in 4H-SiC, by free carriers", "what_changes": "the free carriers", "about": "These values are gathered from the members' own records, and the series may have further members that aren't given here. A pair of members is compared in the methods that have both. The methods disagree on it if two put it in opposite orders, each by more than any stated margin, and it's otherwise too close to tell if one is within that margin. Signs are counted likewise. A percentage is null where the mean size is within the margin. Agreement between methods doesn't show that they're right.", "quantities": [{"quantity": "the fault's energy, in mJ/m²", "methods_and_checks": [{"for": ["10×10²⁰ free electrons per cm³", "2×10²⁰ free electrons per cm³", "2×10²⁰ free holes per cm³", "10×10²⁰ free holes per cm³"], "about": "r²SCAN relaxed a member in the DFT code, with plane waves and PAW, and any other functional is a single point on that structure, scaled to its own volume but for HSE06 and TASK. The carriers have a uniform background of opposite charge in place of dopants, in the neutral crystal's lattice. The smearing weakens their binding, and a deep level can draw only on the carriers of this short cell. Against measured intrinsic, I2 and single Shockley faults in 20 semiconductors, the median error was 10% (6 mJ/m²) in r²SCAN, 11% in HSE06, 18% in PBEsol and 29% in LDA. r²SCAN missed by a factor of 1.7 to 4.6 in ZnO, where it was low, and in GaN, InN, BeO, ZnS and ZnSe, where it was high. Other stackings' energies weren't checked. The effect of strain or of carriers hasn't been checked against measurements."}, {"for": ["none"], "about": "r²SCAN relaxed a member in the DFT code, with plane waves and PAW, and any other functional is a single point on that structure, scaled to its own volume but for HSE06 and TASK. Against measured intrinsic, I2 and single Shockley faults in 20 semiconductors, the median error was 10% (6 mJ/m²) in r²SCAN, 11% in HSE06, 18% in PBEsol and 29% in LDA. r²SCAN missed by a factor of 1.7 to 4.6 in ZnO, where it was low, and in GaN, InN, BeO, ZnS and ZnSe, where it was high. Other stackings' energies weren't checked."}], "members": [{"member": "10×10²⁰ free electrons per cm³", "note": "In HSE06 the DFT code warned of excitonic_instability. That is a numerical caution on a cell with little or no gap, and not a finding.", "r2SCAN": -200.0, "HSE06": -203.0, "PBEsol": -172.0, "LDA": -177.0}, {"member": "2×10²⁰ free electrons per cm³", "r2SCAN": -70.4, "HSE06": -65.0, "PBEsol": -49.3, "LDA": -52.0}, {"member": "none", "r2SCAN": -0.1, "HSE06": 10.0, "PBEsol": 20.0, "LDA": 18.6}, {"member": "2×10²⁰ free holes per cm³", "r2SCAN": 0.5, "HSE06": 10.5, "PBEsol": 20.5, "LDA": 19.2}, {"member": "10×10²⁰ free holes per cm³", "r2SCAN": 5.9, "HSE06": 16.8, "PBEsol": 25.4, "LDA": 24.2}], "agreement": {"margin": 2.0, "all methods": {"on_each_member's_sign": {"agree": 3, "disagree": 0, "too_close_to_tell": 2}, "on_each_pair's_order": {"agree": 9, "disagree": 0, "too_close_to_tell": 1}}, "HSE06 against r2SCAN": {"on_each_member's_sign": {"agree": 3, "disagree": 0, "too_close_to_tell": 2}, "on_each_pair's_order": {"agree": 9, "disagree": 0, "too_close_to_tell": 1}, "mean_difference": 6.68, "mean_absolute_difference_as_percent_of_the_mean_size": 14.2, "mean_absolute_difference_in_changes_between_members_as_percent_of_their_mean_size": 6.7}, "PBEsol against r2SCAN": {"on_each_member's_sign": {"agree": 3, "disagree": 0, "too_close_to_tell": 2}, "on_each_pair's_order": {"agree": 9, "disagree": 0, "too_close_to_tell": 1}, "mean_difference": 21.7, "mean_absolute_difference_as_percent_of_the_mean_size": 39.3, "mean_absolute_difference_in_changes_between_members_as_percent_of_their_mean_size": 3.7}, "LDA against r2SCAN": {"on_each_member's_sign": {"agree": 3, "disagree": 0, "too_close_to_tell": 2}, "on_each_pair's_order": {"agree": 9, "disagree": 0, "too_close_to_tell": 1}, "mean_difference": 19.4, "mean_absolute_difference_as_percent_of_the_mean_size": 35.1, "mean_absolute_difference_in_changes_between_members_as_percent_of_their_mean_size": 2.0}}}]}